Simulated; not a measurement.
{"formula": "HfAu4", "space_group": "I4/m", "property": "orbital make-up of the electronic states", "method": {"name": "r²SCAN, with Löwdin's projections of the states", "program": "our DFT code", "known_error": "In our tests on 61 crystals, our DFT code and VASP agreed within 0.05 eV on a centre and 1 point on a share nine times in ten, but another choice of orbitals often changes a share by 10 to 60% of itself, and typically moves a centre by 0.1 eV, or by 0.3 for an early metal's d and 0.7 for a metal's p."}, "notes": ["Our DFT code projects the states on free atoms' orbitals, made orthogonal by Löwdin's method, and our own script averages over energy, so counts and shares are approximate.", "A shell's centre is the mean energy of the middle 80% of its filled states, over all its element's atoms, and its marks are the means around their 10% and 90% points. Its count includes its share of the bonds, so a formally empty shell has one too.", "Energies are from the Fermi level, and states are counted down to −12 eV, or −17 for Hf 5d. A shell may have gaps between its marks, so its centre is a mean and needn't be a level. Weight in a distant band can pull a mark far out, and the centre too.", "Densities of states are of both spins, and are converged to about 5%, except beside narrow peaks and in dips. Those at the Fermi level are averaged over about 0.1 eV, so beside a steep edge they take in its tail.", "These states are calculated without spin–orbit coupling, which would split Au 5d and Hf 5d."], "caution": "Some of these results are doubtful; see the notes after them.", "structure": {"cell": {"a": 6.647, "c": 4.034}, "sites": [["Hf", "2a", 0, 0, 0], ["Au", "8h", 0.2053, 0.3944, 0]], "relaxed_in": "r²SCAN", "starting_structure": "a calculated one, made by putting other elements into a structure from the Materials Project or the Crystallography Open Database and relaxing it with the learned potential PET-OMat"}, "values": {"filled_shells": {"Hf 5d": {"electrons_per_atom": 3.2, "centre_eV": -3.84, "lower_mark_eV": -7.5, "upper_mark_eV": -0.8}, "Au 5d": {"electrons_per_atom": 9.6, "centre_eV": -5.52, "lower_mark_eV": -7.3, "upper_mark_eV": -3.6}}, "states_at_the_fermi_level_per_eV_per_atom": 0.23, "mean_states_per_eV_per_atom_in_ranges_from_the_fermi_level": {"−1.5 to 0 eV": 0.22, "−0.3 to 0 eV": 0.16, "0 to 0.3 eV": 0.37, "0 to 1.5 eV": 0.63}, "shares_at_the_fermi_level_percent": {"Hf 5d": 40, "Au 5d": 19, "the rest": 40}, "states_at_the_fermi_level_per_eV_per_atom_of_its_element": {"Hf 5d": 0.46, "Au 5d": 0.056}}, "ground_state": {"method": "r²SCAN", "program": "our DFT code", "energy_above_hull_meV_per_atom": 11, "magnetic_order": "none"}, "notes_on_the_results": {"notes": ["Within 1.5 eV of the Fermi level the density of states, per eV and atom and averaged over about 0.1 eV, is highest (0.91) at the upper end of that range. Within 1.5 eV of the Fermi level it is lowest (0.15) at −0.20 eV.", "The rest of the states lies in shells that aren't named, such as most elements' outer s, or in no orbital, as between the atoms. At the Fermi level it is so large that the named shells are a poor description. Most metals' empty p shells aren't projected on, so their neighbours' counts and shares take in part of that weight.", "The remaining notes are on the crystal's structure and ground state.", "The crystal lies 11 meV per atom above another structure of this formula, one built by analogy with a form of ZrAu₄, in space group Pnma."]}, "run_times": {"this_property": ["Our DFT code, r²SCAN single point with density of states (5 atoms, 10×10×10 k-mesh, 19×19×19 k-mesh for the density of states): 25 s on 16 vCPUs (AMD EPYC)."]}}